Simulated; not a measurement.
{"formula": "LiInCl4", "space_group": "C2/m", "property": "spin–orbit splittings at the band edges", "method": {"name": "r²SCAN with spin–orbit coupling", "program": "dft", "known_error": "In our tests on 11 semiconductors with no atom heavier than tellurium, r²SCAN's split-off energies were typically 5% under the measured ones (in Carrier and Wei, arXiv:cond-mat/0403409), while its gaps are usually too narrow, and its spin splittings have had only one test against measurement (Sakano et al., arXiv:1205.3005)."}, "notes": ["The bands, and so the gap, were made self-consistent with spin–orbit coupling, with no atom moved.", "The crystal has an inversion, which with time reversal keeps every level twofold, so no band's spins are split.", "Coordinates of k are in the reciprocal axes of the conventional cell.", "The remaining notes are on the crystal's structure and ground state.", "The gap of a halide in r²SCAN+rVV10 is typically 25 to 35% too narrow, by our tests."], "caution": "The crystal's structure or ground state is in some doubt; see the notes after the results.", "structure": {"cell": {"a": 13.342, "b": 3.727, "c": 6.327, "beta": 118.89}, "sites": [["Li", "2a", 0, 0, 0], ["In", "2d", 0, 0.5, 0.5], ["Cl", "4i", 0.1252, 0, 0.4641], ["Cl", "4i", 0.3855, 0, 0.0602]], "relaxed_in": "r²SCAN+rVV10", "starting_structure": "a calculated one from the Alexandria database"}, "values": {"r²SCAN_gap_without_the_coupling_eV": 3.75, "r²SCAN_gap_with_the_coupling_eV": 3.75, "valence_top_at": "near k = (0.08, 0.1, −0.29)", "conduction_bottom_at": "Γ", "valence_spin_splitting_meV": 0, "valence_spin_splitting_coefficient_α_eV_Å": 0, "conduction_spin_splitting_meV": 0, "conduction_spin_splitting_coefficient_α_eV_Å": 0}, "ground_state": {"method": "r²SCAN+rVV10", "program": "dft", "energy_above_hull_meV_per_atom": 8, "magnetic_order": "none"}, "notes_on_the_results": {"notes": ["Without the coupling, neither edge is a threefold level that lies clear of the other bands, so no split-off energy is given.", "The remaining notes are on the crystal's structure and ground state.", "Learned potentials relaxed some other structures of this formula and put them higher, and DFT didn't calculate them, so one may still be lower."]}, "run_times": {"this_property": ["r²SCAN single point, 2 runs (6 atoms): 7 s (72 k-points) and 14 s (288 k-points) on 4 vCPUs (Intel Xeon).", "r²SCAN single point with band energies, 3 runs (6 atoms, 72 k-points): from 9 s (bands at 15 k-points) to 16 s (bands at 113 k-points) on 4 vCPUs (Intel Xeon), summing to 35 s.", "r²SCAN+SOC single point with band energies (6 atoms, 72 k-points, with a search for the band edges over many further k-points): 6 s on 16 vCPUs (AMD EPYC).", "Together these used 5.3 vCPU-minutes."]}}